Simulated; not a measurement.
{"formula": "LaYPd2Ga2", "space_group": "P-3m1", "property": "optical response and colour of a metal", "method": {"name": "r²SCAN", "program": "dft", "known_error": "In our tests on 21 metals, its reflectance near 633 nm missed the measured one by 4 percentage points in the median, but by 19 to 28 in copper, TiN and AuAl₂, and in an earlier test by 38 in VN."}, "notes": ["The spectrum is that of independent particles, without local fields or spin–orbit coupling. The free electrons' damping isn't calculated, but taken as 0.1 eV. The transitions between bands are smeared by 0.1 eV, and their lifetimes, which would smooth peaks and dips, are left out.", "A reflectance is a flat surface's at normal incidence, and the colour is that of its mirror reflection in daylight. They and ε are means over polarisations. The film is free-standing and has that mean ε, and the sunlight is AM1.5G. The sphere is far smaller than the wavelength, and a value for a range is a mean over photon energy. The dip is the lowest clear local minimum from 390 to 750 nm, and its place is only rough.", "r²SCAN misplaces the f levels of La, so the transitions from or to them are unreliable.", "The lowest plasmon is taken as the first energy at which ε₁ rises through zero with an ε₂ under 2, or under 5 if that zero is sharp. The strongest peak of energy loss can lie far higher. Over 8 eV ε₁ often grazes zero, so the plasmon can be many eV wide, and another zero could have counted. Its energy hasn't been tested against measurement."], "values": {"unscreened_plasma_energy_of_free_electrons_eV": 4.21, "least_unscreened_plasma_energy_over_polarisations_eV": 3.98, "polarisation_of_plasmon_and_onset": "none, as they are those of the mean ε", "lowest_plasmon_eV": 12.53, "interband_onset_eV": null, "reflectance_percent": {"450 nm": 36, "550 nm": 45, "633 nm": 55, "650 nm": 58}, "permittivity_at_633_nm": {"ε1": -4.5, "ε2": 9.5}, "dip_in_reflectance": {"wavelength_nm": 450, "reflectance_percent": 36}, "interband_ε2": {"0.5 eV": 70, "0.75 eV": 42, "1 eV": 34, "1.25 eV": 25, "1.5 eV": 15, "2 eV": 9.2, "3 eV": 8.9, "5 eV": 6.5}, "plasmonic_quality_−ε1/ε2_at_633_nm": 0.48, "colour_CIELAB": {"L*": 74, "a*": 4, "b*": 11, "C*": 11}, "sunlight_absorbed_by_an_opaque_piece_percent": 40, "daylight_through_a_10_nm_film_percent": 43, "width_of_hyperbolic_range_eV": 0.0, "absorption_of_a_small_sphere_in_water_um2_per_um3": {"400 to 700 nm": 26, "700 to 1350 nm": 5.8}, "mean_interband_ε2_from_800_to_2500_nm": 34}, "structure": {"cell": {"a": 4.497, "c": 7.313}, "sites": [["La", "1a", 0, 0, 0], ["Y", "1b", 0, 0, 0.5], ["Pd", "2d", "1/3", "2/3", 0.2807], ["Ga", "2d", "1/3", "2/3", 0.7205]], "relaxed_in": "r²SCAN", "starting_structure": "a calculated one from the Alexandria database"}, "ground_state": {"method": "r²SCAN", "program": "dft", "energy_above_hull_meV_per_atom": 32, "magnetic_order": "none"}, "notes_on_the_results": {"notes": ["The free electrons' plasma energy is 4.21 eV (4.3 across c and 4.0 along c). The mean ε₁ first rises through zero at 2.55 eV, but with an ε₂ of 8.2 that is too damped to count as a plasmon. The lowest zero that is sharp, or has little loss, is the plasmon at 12.53 eV.", "Up to 8 eV, the mean ε₂ of the transitions between bands has a local peak of 7.5 at 6.0 eV. It is already over 1 at 0.3 eV, the lowest energy that is looked at, so no onset is given. A clear window, in which it stays under 1 just above the plasmon, is looked for only where the plasmon lies under 5 eV.", "At 633 nm, depending on the polarisation, it reflects 57% across c and 51% along c, a contrast of 6 points.", "Between 0.5 and 5 eV, a small sphere of it in water absorbs with its most prominent peak at 2.58 eV, where its cross-section for each volume is 31 μm² per μm³ and ε is −1.1 + 6.3i for the polarisation that absorbs most. By 5 eV that cross-section has risen further, to 68. The sphere's plasmon needs ε₁ near −3.5 and a small ε₂.", "From 2.84 eV to 4.70 eV, ε₁ is negative for one polarisation and positive for another, and that is the widest of several such stretches. But to count as hyperbolic it has to be larger in size than ε₂ in both, and no such range is 0.05 eV wide. Within that stretch it comes nearest at 3.76 eV, where ε is 2.7 + 8.1i across c and −2.6 + 8.0i along c."]}, "run_times": {"this_property": ["r²SCAN single point with independent-particle optics (6 atoms, 576 k-points, 108 bands, k·p interpolation between the k-points): 83 s on 4 vCPUs (AMD EPYC)."]}}